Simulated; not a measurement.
{"formula": "Sr2PtSn3", "space_group": "Cm", "property": "electric field gradients and quadrupole couplings", "method": {"name": "r²SCAN", "program": "dft", "known_error": "These runs use's own PAW data, which differ from the ground state's."}, "notes": ["The gradients are for atoms at rest. Vzz is the tensor's principal value of largest size. A coupling is the size of eQVzz/h, for the isotope's tabulated quadrupole moment Q (Stone, IAEA, INDC(NDS)-0833, 2021). A site's number counts its element's sites in the structure's order.", "Spin–orbit coupling is left out, which can move the gradients at and beside Pt and Sn. In our tests it moved some heavy elements' by next to nothing, and Bi's in Bi₂Se₃ by over half.", "We haven't compared a gradient at Pt with measurement, so the known error doesn't cover it."], "caution": "Some of these results are doubtful; see the notes after them.", "values": {"sites": {"Sr1": {"Vzz_1e21_V_per_m2": -1.78, "asymmetry": 0.61, "isotope": "87Sr", "quadrupole_coupling_size_MHz": 13.1, "highest_NQR_line_MHz": 2.12}, "Sr2": {"Vzz_1e21_V_per_m2": 5.09, "asymmetry": 0.86, "isotope": "87Sr", "quadrupole_coupling_size_MHz": 37.5, "highest_NQR_line_MHz": 5.86}, "Pt": {"Vzz_1e21_V_per_m2": -6.15, "asymmetry": 0.62, "Vzz_axis": "along b"}, "Sn1": {"Vzz_1e21_V_per_m2": 12.4, "asymmetry": 0.72}, "Sn2": {"Vzz_1e21_V_per_m2": 10.0, "asymmetry": 0.39}, "Sn3": {"Vzz_1e21_V_per_m2": 21.5, "asymmetry": 0.88}}}, "structure": {"cell": {"a": 11.385, "b": 4.938, "c": 8.037, "beta": 133.19}, "sites": [["Sr", "2a", 0, 0, 0], ["Sr", "2a", 0.1136, 0, 0.6075], ["Pt", "2a", 0.3747, 0, 0.5584], ["Sn", "2a", 0.3846, 0, 0.2201], ["Sn", "2a", 0.6794, 0, 0.9657], ["Sn", "2a", 0.7317, 0, 0.4035]], "relaxed_in": "r²SCAN", "starting_structure": "a calculated one from the Alexandria database"}, "ground_state": {"method": "r²SCAN", "program": "dft", "energy_above_hull_meV_per_atom": 72, "magnetic_order": "none"}, "notes_on_the_results": {"notes": ["By Löwdin's projections in the DFT code, Pt's d orbitals hold 9.11 electrons, and dxy + dx²−y² − (dxz + dyz)/2 − dz² is +0.03, with z along the axis of Vzz. These counts move charge from anions to cations, so they compare only between sites with like neighbours, and to about 0.03 electron. A positive imbalance makes Vzz more positive, but uneven p orbitals, which aren't counted, often outweigh it.", "The gradient at Pt is what is left of large parts that cancel.", "At Sr1, Sr2, Sn1, Sn2 and Sn3, a coarser mesh of k-points may change the gradient by up to a quarter, or by 0.04 × 10²¹ V/m² where it is small.", "Where the asymmetry is near 1, Vzz's sign and axis say little."]}, "run_times": {"this_property": ["r²SCAN single point with electric field gradients (6 atoms, 2,400 k-points): 3.0 min on 4 vCPUs (Intel Xeon).", "r²SCAN single point with electric field gradients on a coarser k-mesh as a check (6 atoms, 1,215 k-points): 95 s on 4 vCPUs (Intel Xeon).", "r²SCAN single point (6 atoms, 560 k-points): 63 s on 4 vCPUs (Intel Xeon).", "Together these used 22 vCPU-minutes."]}}